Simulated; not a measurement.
{"formula": "MnZr4(PO4)6", "space_group": "R-3", "property": "band gap and magnetic moments under pressure", "method": {"name": "r²SCAN+U (U = 1.7 eV on Mn), from cells of slightly less and more volume with the shape and atoms relaxed, at 0 K", "program": "dft", "known_error": "In our tests of r²SCAN on nine mostly stiff crystals without moments, the gap's dE/d ln V was on average 1.0 eV from the measured one and its dE/dP 7 meV per GPa, though a soft crystal's error per GPa can be many times that, and those tests say nothing of a magnet's slopes."}, "notes": ["The remaining notes are on the crystal's structure and ground state.", "In our tests on oxides of divalent Mn or Ni, the gap in r²SCAN with a U was mostly too narrow, by up to 1.8 eV.", "r²SCAN+U can choose the wrong magnetic order, or give one to a crystal that really has none."], "caution": "Some of these results are doubtful; see the notes after them.", "structure": {"cell": {"a": 8.902, "c": 21.799}, "sites": [["Mn", "3a", 0, 0, 0], ["Zr", "6c", 0, 0, 0.1472], ["Zr", "6c", 0, 0, 0.3667], ["P", "18f", 0.0135, 0.2956, 0.7456], ["O", "18f", 0.0166, 0.1983, 0.6891], ["O", "18f", 0.02, 0.2057, 0.416], ["O", "18f", 0.0181, 0.1999, 0.8039], ["O", "18f", 0.0301, 0.8434, 0.923]], "relaxed_in": "r²SCAN+U (U = 1.7 eV on Mn)", "starting_structure": "a calculated one from the Open Quantum Materials Database"}, "values": {"gap_slope_with_pressure_meV_per_GPa": null, "gap_slope_with_log_volume_eV": null, "least_direct_gap_slope_with_log_volume_eV": null, "log_moment_slope_with_log_volume": 0.0, "hydrostatic_bulk_modulus_GPa": 96.3}, "ground_state": {"method": "r²SCAN+U", "program": "dft", "energy_above_hull_meV_per_atom": 2, "band_gap_eV": 4.6, "magnetic_order": "ferromagnetic", "kind_of_order_is_decided_in_this_method": false}, "notes_on_the_results": {"notes": ["With 2% less and more volume (steps of 0.02 in ln V), and the shape and atoms relaxed, in the same magnetic order, the pressure changes by +1.97 and −1.88 GPa, which is a bulk modulus of 96.3 GPa. Each 1% of volume changes a by 0.20% and c by 0.59%.", "The r²SCAN+U gap changes by −103 meV when squeezed and by −66 meV when stretched. Those make no single slope. The squeezed side alone gives a dE/d ln V of 5.15 eV and the stretched side −3.31, and neither counts as a result.", "The least direct gap changes by +70 meV when squeezed and by −80 meV when stretched. Those make no single slope. The squeezed side alone gives a dE/d ln V of −3.52 eV and the stretched side −3.99, and neither counts as a result.", "The integral of the spin density's size, which is 0.14 μB per atom, changes by +0.01% when squeezed and by −0.01% when stretched, so d ln m/d ln V is 0.00. The net moment doesn't change.", "The remaining notes are on the crystal's structure and ground state.", "The magnetic order is undecided, since the lowest states are too close to rank with confidence. The spins lie 8.9 Å or more apart and hardly couple, so they would be paramagnetic at all but the lowest temperatures.", "The gap depends on the order: in r²SCAN+U and on the same k-points, another state, with opposed spins and no net moment, has a gap that is 0.06 eV wider."]}, "run_times": {"this_property": ["r²SCAN+U relaxation in a fixed cell, 5 runs (35 atoms, 98 k-points, spin-polarised): from 38 s (2 steps) to 69 s (6 steps) on 16 vCPUs (AMD EPYC), summing to 4.6 min.", "r²SCAN+U single point with band energies, 3 runs (35 atoms, 98 k-points, spin-polarised): from 29 s (bands at 31 k-points) to 35 s (bands at 30 k-points) on 16 vCPUs (AMD EPYC), summing to 95 s.", "Together these used 99 vCPU-minutes."]}}